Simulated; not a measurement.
{"formula": "C3H10N2O5", "space_group": "Pna2_1", "property": "electric field gradients and quadrupole couplings", "method": {"name": "r²SCAN+rVV10", "program": "dft", "known_error": "In our tests on 74 crystals, 83 quadrupole couplings of various elements lay typically 10% from the measured ones, and within 25% four times in five, though small ones can be far off."}, "notes": ["The gradients are for atoms at rest. Vzz is the tensor's principal value of largest size. A coupling is the size of eQVzz/h, for the isotope's tabulated quadrupole moment Q (Stone, IAEA, INDC(NDS)-0833, 2021). A site's number counts its element's sites in the structure's order.", "Our tests had no ²H, and no ¹⁴N in a molecule. Where water or a CH₃, NH₃ or NH₄ group turns, a measured coupling is an average, and can be far smaller.", "The remaining notes are on the crystal's structure and ground state.", "In a crystal of molecules, the gap in r²SCAN+rVV10 was typically 35 to 45% narrower than by G₀W₀ in our tests."], "caution": "Some of these results are doubtful; see the notes after them.", "structure": {"cell": {"a": 8, "b": 7.337, "c": 10.67}, "sites": [["C", "4a", 0.0089, 0.0511, 0], ["C", "4a", 0.136, 0.1603, 0.079], ["C", "4a", 0.2064, 0.5405, 0.5854], ["H", "4a", 0.0489, 0.6204, 0.9461], ["H", "4a", 0.0371, 0.6078, 0.2093], ["H", "4a", 0.0494, 0.0986, 0.2451], ["H", "4a", 0.1441, 0.809, 0.8903], ["H", "4a", 0.1619, 0.5984, 0.3364], ["H", "4a", 0.1667, 0.285, 0.0284], ["H", "4a", 0.1733, 0.6078, 0.8193], ["H", "4a", 0.1879, 0.7679, 0.2326], ["H", "4a", 0.2407, 0.1406, 0.4618], ["H", "4a", 0.2449, 0.5598, 0.1933], ["O", "4a", 0.0292, 0.0489, 0.8833], ["O", "4a", 0.0763, 0.209, 0.198], ["O", "4a", 0.0987, 0.0382, 0.5605], ["O", "4a", 0.1211, 0.5215, 0.4877], ["O", "4a", 0.1771, 0.4617, 0.6881], ["N", "4a", 0.1566, 0.6718, 0.905], ["N", "4a", 0.1569, 0.6327, 0.2421]], "relaxed_in": "r²SCAN+rVV10", "starting_structure": "a measured one from the Crystallography Open Database"}, "values": {"sites": {"C1": {"Vzz_1e21_V_per_m2": 3.84, "asymmetry": 0.25}, "C2": {"Vzz_1e21_V_per_m2": 3.15, "asymmetry": 0.18}, "C3": {"Vzz_1e21_V_per_m2": 4.0, "asymmetry": 0.33}, "H1": {"Vzz_1e21_V_per_m2": 2.54, "asymmetry": 0.0, "isotope": "2H", "quadrupole_coupling_size_MHz": 0.176, "highest_NQR_line_MHz": 0.132}, "H2": {"Vzz_1e21_V_per_m2": 2.59, "asymmetry": 0.01, "isotope": "2H", "quadrupole_coupling_size_MHz": 0.179, "highest_NQR_line_MHz": 0.135}, "H3": {"Vzz_1e21_V_per_m2": 3.57, "asymmetry": 0.16, "isotope": "2H", "quadrupole_coupling_size_MHz": 0.247, "highest_NQR_line_MHz": 0.195}, "H4": {"Vzz_1e21_V_per_m2": 3.1, "asymmetry": 0.03, "isotope": "2H", "quadrupole_coupling_size_MHz": 0.214, "highest_NQR_line_MHz": 0.162}, "H5": {"Vzz_1e21_V_per_m2": 2.5, "asymmetry": 0.02, "isotope": "2H", "quadrupole_coupling_size_MHz": 0.173, "highest_NQR_line_MHz": 0.131}, "H6": {"Vzz_1e21_V_per_m2": 2.73, "asymmetry": 0.09, "isotope": "2H", "quadrupole_coupling_size_MHz": 0.189, "highest_NQR_line_MHz": 0.146}, "H7": {"Vzz_1e21_V_per_m2": 2.61, "asymmetry": 0.02, "isotope": "2H", "quadrupole_coupling_size_MHz": 0.18, "highest_NQR_line_MHz": 0.136}, "H8": {"Vzz_1e21_V_per_m2": 2.94, "asymmetry": 0.02, "isotope": "2H", "quadrupole_coupling_size_MHz": 0.203, "highest_NQR_line_MHz": 0.153}, "H9": {"Vzz_1e21_V_per_m2": 2.28, "asymmetry": 0.01, "isotope": "2H", "quadrupole_coupling_size_MHz": 0.157, "highest_NQR_line_MHz": 0.118}, "H10": {"Vzz_1e21_V_per_m2": 2.97, "asymmetry": 0.01, "isotope": "2H", "quadrupole_coupling_size_MHz": 0.206, "highest_NQR_line_MHz": 0.155}, "O1": {"Vzz_1e21_V_per_m2": -13.4, "asymmetry": 0.48, "isotope": "17O", "quadrupole_coupling_size_MHz": 8.28, "highest_NQR_line_MHz": 2.39}, "O2": {"Vzz_1e21_V_per_m2": -16.9, "asymmetry": 0.95, "isotope": "17O", "quadrupole_coupling_size_MHz": 10.5, "highest_NQR_line_MHz": 2.79}, "O3": {"Vzz_1e21_V_per_m2": -12.1, "asymmetry": 0.56, "isotope": "17O", "quadrupole_coupling_size_MHz": 7.49, "highest_NQR_line_MHz": 2.13}, "O4": {"Vzz_1e21_V_per_m2": -12.1, "asymmetry": 0.61, "isotope": "17O", "quadrupole_coupling_size_MHz": 7.49, "highest_NQR_line_MHz": 2.11}, "O5": {"Vzz_1e21_V_per_m2": -12.2, "asymmetry": 0.59, "isotope": "17O", "quadrupole_coupling_size_MHz": 7.56, "highest_NQR_line_MHz": 2.14}, "N1": {"Vzz_1e21_V_per_m2": 0.96, "asymmetry": 0.5, "Vzz_axis": "towards a neighbouring H", "isotope": "14N", "quadrupole_coupling_size_MHz": 0.474, "highest_NQR_line_MHz": 0.415}, "N2": {"Vzz_1e21_V_per_m2": -0.59, "asymmetry": 0.85, "Vzz_axis": "towards a neighbouring H", "isotope": "14N", "quadrupole_coupling_size_MHz": 0.294, "highest_NQR_line_MHz": 0.283}}}, "ground_state": {"method": "r²SCAN+rVV10", "program": "dft", "energy_above_hull_meV_per_atom": 71, "magnetic_order": "none"}, "notes_on_the_results": {"notes": ["By Löwdin's projections, N1's p orbital along the axis of Vzz holds 1.39 electrons, and the two across it 1.43 each on average; N2's p orbital along the axis of Vzz holds 1.43 electrons, and the two across it 1.41 each on average. These counts move charge from anions to cations, so they compare only between sites with like neighbours, and to about 0.03 electron. In our tests an imbalance of under 0.2 electron followed the gradient poorly.", "Where the asymmetry is near 1, Vzz's sign and axis say little.", "The remaining notes are on the crystal's structure and ground state.", "Its volume ends 6% smaller than in the measured structure from which it began. The calculation leaves out thermal and zero-point expansion."]}, "run_times": {"this_property": ["r²SCAN+rVV10 single point with electric field gradients (80 atoms, 72 k-points): 36 s on 16 vCPUs (Intel Xeon).", "r²SCAN+rVV10 single point (80 atoms, 72 k-points): 60 s on 16 vCPUs (Intel Xeon).", "Together these used 26 vCPU-minutes."]}}